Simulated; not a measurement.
{"material": "amorphous GeO₂", "defect": "La in place of Ge", "method": "These results are calculated by density functional theory, in the hybrid HSE06 unless a key names another functional. The film is modelled by 6 periodic cells, with no surface, which were chosen from 11 for a low energy and a wide gap. First the learned potential PET-MAD-S 1.6 quenched them from the melt at about 60 K/ps, with springs to keep hot anions from pairing. r²SCAN then aged each by keeping whichever of over 100 local disturbances lowered it, and r²SCAN+rVV10 relaxed it to zero stress. Plain r²SCAN then relaxed its atoms once more. Each site is a random Ge atom of a cell. The film only relaxes about the defect, and isn't melted or annealed with it, so an impurity that was there during growth may be bonded otherwise. Our plane-wave PAW DFT code relaxed each charge at fixed volume and spin, first in r²SCAN (500 eV) from distorted starts and from the neighbouring charges' structures, and then in HSE06 (450 eV) from the best of those, at the k-point (¼, ¼, ¼), with Γ too for the band edges. Spin–orbit coupling and zero-point motion are left out. Charged cells have Kumagai and Oba's correction, and vertical levels that of Gake et al., both in our own code, with the film's dielectric constants from perturbation theory in r²SCAN, at Γ in one to three of its cells.", "known_error": "In our tests, mostly on vacancies, H and main-group guests in oxides and nitrides, a site's thermodynamic level in HSE06 moved by 0.05 eV in VASP at the same structures (root mean square), by 0.2 in a cell four times as large, and by 0.2 with 60% more starts, which moved a mean of six sites by 0.1. Most hardly moved, and a few by 1 eV or more. Those starts moved HSE06's vertical levels by 0.4 eV, and formation energies in both HSE06 and r²SCAN by 0.2, apart from two sites in Si₃N₄. Where we compared them, HSE06's gaps of such cells lay from about 1.5 eV under measured ones (SiO₂ and AlN) to about 1 over (Nb₂O₅), so whether a level near an edge is in a real film's gap isn't settled.", "check_against_measurements": "In HSE06, eleven vertical levels in amorphous oxides were 0.9 eV from measured absorption, photoemission and detrapping energies (root mean square), which misses our bar of 0.6, though an absorption also has the attraction that these leave out. The error in a change was 1.2 eV, against 2.1 for predicting none. HSE06's thermodynamic levels in two silicate glasses failed against redox potentials in melts: under 80% of pairs were in order, and changes were worse than predicting none. A melt compensates each charge and these cells don't, and the errors follow the defect's charge, by about 1 eV for each unit.", "definitions": "A level is the Fermi level at which two relaxed charges are equal in energy, whatever barrier lies between them. A vertical level keeps the atoms of its first charge, and has no attraction between electron and hole. Each method's edges are its own highest filled and lowest empty levels of the same cell with nothing added. They can be tail states, and they and the film's own traps can lie on the miscoordinated atoms that a fast quench leaves. U is the level at which a charge gains an electron less that at which it loses one. It is given only at sites where every carrier is on or beside the defect, and the spin on the La changes in both steps with no bond between anions made or broken, so its mean needn't be the difference of the mean levels. A carrier counts as spread if under about half of it lies in a sphere of 15 atoms' volume. So small a cell can't hold a shallow, hydrogen-like state. A state with no unpaired electron is spin-restricted. Each method has its own state of each charge, which is the lowest that it found, except that one with a spread carrier has to be 0.7 eV lower to count, and one with a carrier trapped elsewhere 0.5 eV. Charges that weren't tried can be lower, as the film itself can trap further carriers. A bond is any contact within 0.45 Å of the covalent radii's sum that no third atom bridges at over 80°. Formation energies have the Fermi level at the method's own valence edge, and exchange atoms with double hcp La and Ge. They leave out what the glass itself gained, where undoing the defect shows a gain. If the La held all the change, its formal valence would be the charge plus 4. An atom's spin or share is that in its Voronoi cell.", "charges_tried": ["0", "−1"], "site": "3 of 6", "place_angstrom": [2.0, 2.02, 1.75], "bonds_of_the_Ge_that_was_there_in_r2scan": "O at 1.73, O at 1.74, O at 1.75, O at 1.78 Å", "the_host_cells_atoms_by_number_of_bonds_in_r2scan": {"Ge": {"4": 36}, "O": {"2": 72}}, "structure_before_relaxing_made_from_the_r2scan_host": {"lattice_angstrom": [[11.871, 0.337, -0.143], [0.337, 11.503, -0.163], [-0.143, -0.163, 11.832]], "positions_angstrom": {"Ge1": [6.49, 5.72, 2.57], "Ge2": [10.63, 5.95, 10.09], "Ge3": [8.64, 4.11, 6.23], "Ge4": [8.66, 0.97, 2.35], "Ge5": [1.53, 6.76, 9.7], "Ge6": [4.38, 7.47, 6.93], "Ge7": [0.75, 2.35, 8.6], "Ge8": [7.07, 1.89, 9.2], "Ge9": [11.28, 3.76, 1.53], "Ge10": [10.43, 9.79, 6.23], "Ge11": [10.94, 9.11, 3.03], "Ge12": [4.74, 0.14, 9.96], "Ge13": [5.95, 2.52, 6.36], "Ge14": [2.96, 2.74, 10.77], "Ge15": [10.2, 1.43, 7.1], "Ge16": [7.87, 9.61, 2.32], "Ge17": [10.35, 2.69, 4.35], "Ge18": [2.46, -0.08, 8.07], "Ge19": [8.98, 5.79, 0.71], "Ge20": [9.36, 3.16, 10.89], "Ge21": [9.09, 7.11, 7.65], "Ge22": [11.99, 11.28, 1.02], "Ge23": [6.32, 7.17, 9.45], "Ge24": [1.17, 9.81, 10.39], "Ge25": [5.7, 9.36, 11.66], "Ge26": [5.48, 4.32, 10.56], "Ge27": [6.53, 2.87, 1.51], "Ge28": [1.08, 4.96, 7.02], "Ge29": [4.41, 2.28, 3.77], "Ge30": [5.75, 7.99, 4.33], "Ge31": [1.73, 9.08, 6.42], "Ge32": [0.99, 6.77, 4.46], "Ge33": [3.48, 6.62, 2.73], "Ge34": [3.84, 4.47, 5.81], "Ge35": [3.2, 8.12, 0.17], "O36": [11.49, 7.48, 3.33], "O37": [11.06, 1.67, 5.58], "O38": [2.1, 1.61, 7.77], "O39": [6.76, 9.13, 3.55], "O40": [5.52, 8.43, 6.01], "O41": [2.46, 7.19, 1.43], "O42": [9.08, 2.77, 7.31], "O43": [4.82, 8.44, 0.72], "O44": [2.28, 10.72, 6.39], "O45": [10.09, 0.27, 1.73], "O46": [4.38, 3.99, 4.21], "O47": [9.88, 4.24, 5.01], "O48": [7.93, 7.46, 8.9], "O49": [0.08, 3.75, 7.76], "O50": [7.67, 6.58, 1.54], "O51": [3.05, 7.05, 10.5], "O52": [8.33, 4.36, -0.11], "O53": [6.54, 6.42, 4.16], "O54": [0.44, 5.8, 10.69], "O55": [4.79, 3.66, 7.03], "O56": [0.74, 8.33, 9.57], "O57": [7.11, 3.57, 5.57], "O58": [8.68, 1.9, 9.9], "O59": [10.59, 2.71, 0.29], "O60": [4.82, 10.84, 11.33], "O61": [4.43, 10.92, 8.32], "O62": [7.86, 1.84, 1.06], "O63": [2.23, 5.81, 3.68], "O64": [4.19, 7.98, 3.56], "O65": [1.06, 0.57, 1.58], "O66": [0.29, 6.03, 5.89], "O67": [5.19, 6.67, 8.23], "O68": [9.32, 8.48, 6.59], "O69": [6.66, 1.46, 7.54], "O70": [6.44, 0.49, 10.02], "O71": [2.78, 1.84, 3.31], "O72": [0.3, 9.51, 2.17], "O73": [10.33, 5.21, 1.71], "O74": [7.35, 9.62, 0.65], "O75": [1.84, 11.0, 9.33], "O76": [2.95, 8.32, 7.47], "O77": [11.46, 2.91, 3.05], "O78": [10.56, 6.72, 8.52], "O79": [6.13, 5.95, 10.69], "O80": [3.72, 4.3, 10.41], "O81": [9.85, 11.31, 6.92], "O82": [3.98, 1.7, 9.82], "O83": [1.92, 5.91, 8.23], "O84": [11.67, 10.81, 11.13], "O85": [1.7, 8.34, 4.85], "O86": [10.59, 10.02, 4.5], "O87": [3.21, 2.17, 0.51], "O88": [3.9, 6.21, 5.83], "O89": [6.46, 3.53, 9.34], "O90": [1.13, 3.53, 1.41], "O91": [9.57, 6.65, 11.31], "O92": [7.99, 11.25, 2.85], "O93": [11.98, 9.39, 6.93], "O94": [5.69, 3.48, 0.15], "O95": [11.3, 1.53, 8.46], "O96": [8.88, 1.99, 3.73], "O97": [5.07, 1.51, 5.2], "O98": [4.82, 5.72, 2.0], "O99": [5.89, 8.75, 10.04], "O100": [9.41, 8.8, 2.23], "O101": [2.19, 4.01, 6.08], "O102": [1.3, 2.78, 10.2], "O103": [5.44, 1.89, 2.43], "O104": [2.25, 9.48, 11.74], "O105": [10.28, 4.25, 9.87], "O106": [7.13, 4.12, 2.59], "O107": [8.41, 5.7, 6.88], "La108": [2.0, 2.02, 1.75]}}, "gap_in_hse06_ev": 5.15, "gap_in_r2scan_ev": 3.84, "levels": [{"charges": "0/−1", "above_valence_edge_in_hse06_ev": 2.5, "below_conduction_edge_in_hse06_ev": 2.65, "above_valence_edge_in_r2scan_ev": 1.76, "notes_on_hse06": ["Here the spin changes on the atoms beside the La, and hardly on the La itself."]}], "vertical_levels": [{"from_charge": "0", "to_charge": "−1", "above_valence_edge_in_hse06_ev": 5.19, "below_conduction_edge_in_hse06_ev": -0.04, "notes_on_hse06": ["Here it lies within the conduction band."]}, {"from_charge": "−1", "to_charge": "0", "above_valence_edge_in_hse06_ev": 1.18, "below_conduction_edge_in_hse06_ev": 3.97}], "states_in_hse06": [{"charge": "0", "unpaired_electrons": 1, "carriers": "on or beside the defect", "lowest_of_the_charges_tried_at_fermi_levels": "below 2.50 eV", "formation_energy_in_r2scan_ev": -3.35, "bonds_of_the_added_La": "O at 2.19, O at 2.24, O at 2.35, O at 2.66, O at 2.77, O at 2.81 Å", "atoms_with_most_spin": [{"atom": "O87", "spin": 0.71, "from_the_added_atom_angstrom": 2.8, "bonds": "Ge at 1.75, La at 2.77 Å"}, {"atom": "O90", "spin": 0.26, "from_the_added_atom_angstrom": 2.4, "bonds": "Ge at 1.71, La at 2.35 Å"}], "other_minima": [{"uncorrected_energy_over_this_in_hse06_ev": -0.16, "unpaired_electrons": 1, "carriers": "some trapped elsewhere in the film"}, {"uncorrected_energy_over_this_in_hse06_ev": 0.68, "unpaired_electrons": 1}], "unpaired_electrons_tried_in_either_method": [1], "starts": {"HSE06": 4, "r²SCAN": 12}, "largest_force_ev_per_angstrom": 0.035, "relaxed_positions_of_atoms_that_moved_over_0.15_angstrom": {"Ge4": [8.62, 0.97, 2.15], "Ge9": [11.39, 3.6, 1.37], "Ge11": [10.7, 8.92, 3.09], "Ge12": [4.48, 0.4, 10.31], "Ge13": [6.18, 2.38, 6.32], "Ge14": [2.84, 3.26, 10.78], "Ge16": [7.73, 9.79, 2.52], "Ge17": [10.57, 2.75, 4.19], "Ge22": [11.56, 10.94, 0.84], "Ge24": [1.09, 9.67, 10.31], "Ge26": [5.65, 4.39, 10.44], "Ge27": [6.34, 2.91, 1.46], "Ge29": [4.49, 1.97, 3.89], "Ge34": [3.92, 4.25, 5.87], "O36": [11.33, 7.33, 3.45], "O39": [6.43, 9.42, 3.6], "O41": [2.44, 7.31, 1.58], "O44": [2.54, 10.67, 6.45], "O45": [9.55, -0.14, 1.23], "O46": [4.33, 3.69, 4.27], "O48": [7.91, 7.57, 8.76], "O49": [0.03, 3.75, 7.57], "O50": [7.69, 6.43, 1.52], "O51": [2.99, 6.86, 10.68], "O53": [6.67, 6.59, 4.09], "O55": [4.83, 3.27, 6.99], "O56": [0.89, 8.22, 9.39], "O59": [10.35, 2.49, 0.44], "O60": [4.8, 10.88, 11.57], "O61": [4.38, 11.23, 8.62], "O62": [7.59, 1.8, 1.01], "O64": [4.12, 7.94, 3.77], "O65": [0.53, 0.21, 1.62], "O66": [0.39, 6.17, 6.0], "O67": [5.12, 6.79, 8.39], "O68": [9.47, 8.5, 6.61], "O69": [6.85, 1.37, 7.58], "O70": [6.08, 1.04, 10.26], "O71": [3.03, 1.15, 3.66], "O72": [-0.17, 9.14, 1.94], "O73": [10.44, 5.09, 1.48], "O74": [7.28, 9.74, 0.83], "O76": [2.9, 8.1, 7.24], "O77": [11.78, 3.15, 3.03], "O80": [4.01, 4.17, 9.86], "O82": [3.26, 1.52, 10.89], "O83": [1.95, 5.74, 8.35], "O84": [11.48, 10.43, 10.94], "O85": [1.56, 8.43, 4.74], "O87": [2.94, 3.87, 0.64], "O88": [4.24, 5.95, 5.87], "O89": [6.71, 3.65, 9.26], "O90": [1.03, 3.02, 0.76], "O91": [9.44, 6.56, 11.25], "O92": [8.01, 11.42, 3.0], "O93": [12.09, 9.61, 6.9], "O94": [5.6, 3.68, 0.1], "O96": [9.24, 2.1, 3.29], "O97": [5.64, 1.32, 5.05], "O99": [6.01, 8.85, 10.15], "O100": [9.04, 8.66, 2.66], "O102": [1.31, 3.25, 9.94], "O103": [5.07, 1.96, 2.2], "O105": [10.35, 4.13, 10.03], "O106": [6.95, 4.04, 2.65], "O107": [8.53, 5.75, 6.77], "La108": [2.43, 1.28, 1.51]}}, {"charge": "−1", "unpaired_electrons": 0, "lowest_of_the_charges_tried_at_fermi_levels": "above 2.50 eV", "formation_energy_in_r2scan_ev": -1.58, "correction_included_in_hse06_ev": 0.13, "bonds_of_the_added_La": "O at 2.22, O at 2.25, O at 2.36, O at 2.49, O at 2.58, O at 2.83 Å", "other_minima": [{"uncorrected_energy_over_this_in_hse06_ev": 0.32, "unpaired_electrons": 0}], "unpaired_electrons_tried_in_either_method": [0], "starts": {"HSE06": 2, "r²SCAN": 9}, "largest_force_ev_per_angstrom": 0.02, "relaxed_positions_of_atoms_that_moved_over_0.15_angstrom": {"Ge1": [6.38, 5.69, 2.85], "Ge2": [10.17, 6.48, 10.26], "Ge3": [9.01, 4.22, 6.21], "Ge4": [8.51, 0.98, 1.97], "Ge5": [1.11, 6.92, 9.92], "Ge6": [4.34, 7.53, 7.11], "Ge7": [1.03, 2.2, 8.06], "Ge8": [7.35, 1.81, 9.36], "Ge9": [11.52, 4.33, 1.35], "Ge10": [10.34, 9.79, 6.06], "Ge11": [10.68, 8.92, 2.91], "Ge12": [4.94, 0.05, 9.85], "Ge13": [6.37, 2.58, 6.55], "Ge14": [2.99, 2.61, 10.47], "Ge15": [10.38, 1.39, 6.68], "Ge16": [7.74, 9.76, 2.64], "Ge17": [10.42, 2.81, 3.89], "Ge18": [2.73, -0.2, 7.97], "Ge19": [8.74, 5.81, 0.8], "Ge20": [9.48, 3.45, 10.85], "Ge21": [8.93, 7.26, 7.54], "Ge22": [11.56, 11.22, 0.78], "Ge24": [1.36, 9.97, 10.34], "Ge25": [5.83, 9.25, 11.67], "Ge27": [6.14, 2.94, 1.73], "Ge28": [1.0, 5.08, 7.15], "Ge29": [4.41, 2.16, 4.29], "Ge30": [5.73, 8.16, 4.56], "Ge31": [1.59, 8.92, 6.36], "Ge33": [3.44, 6.75, 2.91], "Ge34": [4.13, 4.47, 6.33], "O36": [11.39, 7.35, 3.24], "O37": [10.94, 1.59, 5.02], "O38": [2.47, 1.43, 7.41], "O39": [6.63, 9.48, 3.93], "O40": [5.34, 8.63, 6.19], "O41": [2.49, 7.45, 1.65], "O42": [9.47, 2.81, 7.14], "O43": [4.87, 8.19, 0.41], "O44": [2.49, 10.37, 6.47], "O45": [9.55, 0.25, 0.81], "O46": [4.18, 3.88, 4.71], "O47": [9.82, 4.23, 4.68], "O48": [7.28, 7.0, 8.05], "O49": [0.3, 3.48, 7.1], "O50": [7.38, 6.45, 1.65], "O51": [2.63, 6.76, 10.74], "O53": [6.63, 6.67, 4.28], "O54": [-0.16, 6.57, 11.08], "O55": [5.0, 3.34, 7.32], "O56": [1.05, 8.56, 9.35], "O57": [7.3, 3.97, 6.02], "O58": [8.97, 2.05, 9.96], "O59": [10.89, 3.19, 0.12], "O60": [4.89, 10.58, 11.06], "O61": [4.7, 10.79, 8.2], "O62": [7.17, 1.68, 1.12], "O63": [2.27, 5.89, 3.88], "O64": [4.19, 8.07, 3.76], "O65": [0.42, 0.4, 1.91], "O67": [4.7, 7.57, 8.79], "O68": [9.11, 8.6, 6.44], "O69": [7.15, 1.49, 7.65], "O70": [6.66, 0.36, 10.03], "O71": [2.92, 1.37, 4.22], "O72": [-0.37, 9.3, 1.71], "O73": [10.23, 5.49, 1.65], "O74": [6.98, 9.98, 1.1], "O75": [2.17, 11.13, 9.32], "O76": [2.59, 7.67, 7.09], "O77": [11.71, 3.39, 2.89], "O78": [9.92, 7.57, 8.92], "O79": [6.12, 5.85, 10.51], "O80": [3.8, 4.15, 10.17], "O81": [9.85, 11.37, 6.62], "O82": [4.18, 1.58, 9.65], "O83": [0.64, 5.83, 8.66], "O84": [11.77, 10.89, 10.89], "O85": [1.44, 8.43, 4.7], "O86": [10.6, 9.92, 4.35], "O87": [2.97, 2.04, 0.14], "O88": [4.81, 6.07, 6.29], "O89": [6.62, 3.36, 9.62], "O90": [1.3, 4.21, 1.27], "O91": [8.94, 6.85, 11.42], "O92": [8.37, 11.33, 3.02], "O93": [11.84, 9.36, 6.84], "O94": [5.54, 3.87, 0.42], "O95": [11.68, 1.28, 7.82], "O96": [9.14, 2.31, 2.86], "O97": [5.81, 1.62, 5.2], "O98": [4.7, 5.7, 2.35], "O99": [6.79, 8.6, 10.36], "O100": [9.01, 8.58, 2.51], "O101": [2.66, 4.67, 7.19], "O102": [1.44, 2.78, 9.63], "O103": [4.79, 2.2, 2.55], "O105": [10.01, 4.78, 9.81], "O106": [6.87, 4.03, 2.91], "O107": [9.45, 5.74, 6.87], "La108": [2.0, 1.98, 2.14]}}]}